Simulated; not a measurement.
{"formula": "CuAg2Zn3", "space_group": "C2/m", "property": "Bader charges", "method": {"name": "r²SCAN, with Bader's analysis of the density", "program": "our DFT code", "known_error": "In our tests on over 100 crystals, our DFT code's and VASP's mean charges of an element differed by 0.01 e in the median, and by about 0.3 e at most, in perchlorates, where our DFT code's match a calculation with all the electrons."}, "notes": ["Sites are numbered by element in the order of the structure's list, and are given only where an element's atoms differ by 0.05 e or more.", "A Bader charge is not an oxidation state: in a salt it's usually smaller, and in an alloy it also counts how the atoms share the space.", "Our own script averages the atoms' charges, and gives any maximum of the density on a bond between two like atoms of a non-metal or metalloid to those atoms.", "Electrons between the atoms, as in an electride, count as an atom's unless the density has a maximum there."], "values": {"mean_charges_e": {"Cu": -0.07, "Ag": -0.2, "Zn": 0.16}, "charges_of_unlike_sites_e": {"Ag1": -0.28, "Ag2": -0.18, "Ag3": -0.18}, "mean_basin_volumes_Å3": {"Cu": 13.3, "Ag": 16.9, "Zn": 13.7}}, "structure": {"cell": {"a": 4.812, "b": 8.414, "c": 8.882, "beta": 100.99}, "sites": [["Cu", "4g", 0, 0.3327, 0], ["Ag", "2a", 0, 0, 0], ["Ag", "2d", 0, 0.5, 0.5], ["Ag", "4h", 0, 0.1658, 0.5], ["Zn", "4i", 0.2692, 0, 0.7619], ["Zn", "8j", 0.2451, 0.3255, 0.7616]], "relaxed_in": "r²SCAN", "starting_structure": "a calculated one from the Alexandria database"}, "ground_state": {"method": "r²SCAN", "program": "our DFT code", "energy_above_hull_meV_per_atom": 70, "magnetic_order": "none"}, "run_times": {"this_property": ["Our DFT code, r²SCAN single point with Bader charges (12 atoms, 480 k-points): 50 s on 16 vCPUs (Intel Xeon)."]}}